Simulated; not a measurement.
{"formula": "NiO", "space_group": "Fm-3m", "property": "the elastic constants, and the bulk, shear and Young's moduli, in a hybrid", "method": {"name": "small strains in a hybrid, starting from the crystal as relaxed in r²SCAN0", "program": "dft", "run_in": "r²SCAN0", "as_run": ["The DFT code strained the relaxed crystal in r²SCAN0. Its stresses aren't corrected for its coarse k-mesh, since r²SCAN may not hold this insulator's state."], "in_general": "The crystal is strained slightly along each independent direction, in the hybrid that relaxed it and its own magnetic order. Each cell's atoms are relaxed on a coarse k-mesh, and r²SCAN's change of stress on a fine one corrects for that, except in a magnetic or correlated insulator, or where a strain nearly closes r²SCAN's gap. The moduli are Hill's means at 0 K. The DFT code relaxes the crystal and each strained cell's atoms, and gives the stresses. Our own scripts combine them and fit the constants."}, "caution": "Some of these results are doubtful; see the notes after them.", "values": {"bulk_modulus_in_GPa": 226, "shear_modulus_in_GPa": 119, "Young's_modulus_in_GPa": 305}, "structure": {"cell": {"a": 4.158}, "sites": [["Ni", "4a", 0, 0, 0], ["O", "4b", 0.5, 0.5, 0.5]], "relaxed_in": "r²SCAN0", "starting_structure": "a measured one from the Crystallography Open Database"}, "notes_on_the_results": {"notes": ["The DFT code strained the relaxed crystal in r²SCAN0. Its stresses aren't corrected for its coarse k-mesh, since r²SCAN may not hold this insulator's state.", "Elastic constants in GPa (atoms relaxed under strains of about 1%, averaged over magnetic domains): C₁₁ = 422, C₁₂ = 129, C₄₄ = 104.", "A polycrystal, by Hill's mean: bulk modulus 226 GPa, shear modulus 119 GPa, Young's modulus 305 GPa, Poisson's ratio 0.28."]}, "run_times": {"this_calculation": ["r²SCAN0 relaxation in a fixed cell for the elastic constants, 5 runs (4 atoms, 196 k-points, spin-polarised, 1 step): 21 to 55 s each on 16 vCPUs, summing to 3.7 min."]}}